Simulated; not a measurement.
{"formula": "ScAuSn", "space_group": "F-43m", "property": "doping limits", "method": {"name": "r²SCAN supercells of the charged native defects, at one k-point, corrected for their size, and set against HSE06's band edges", "program": "VASP 6.6.1, with our DFT code for the band edges and the permittivity, and pydefect 0.10.1 for the correction", "known_error": "Where two crystals' limits differed by 0.75 eV or more, the one with the lower value had reached the higher measured carrier density in 26 of 26 p-type pairs, mostly against three oxides, and 36 of 47 n-type ones, and in wide gaps the limits can be too hopeful by 0.7 eV or more."}, "notes": ["The limits are from vacancies of Sc, Au and Sn; interstitial Sc, Au and Sn; the antisites Sn on Sc, Sn on Au, Sc on Sn, Sc on Au, Au on Sn and Au on Sc. Net charges are in brackets, with any spin. With its electrons paired, each is taken at its usual charges, or, if it has none, at growing charges of both signs, up to one that is too great for it, and beyond 4 only as far as its ions' full charges lead. Unpaired electrons are tried where one of those states has a level for them. A listed state needn't be the defect's stable one anywhere in the gap, and at a high charge may include carriers that the host traps beside it. The supercell has 48 atoms, and its images lie 11.2 Å apart. There, at one mean-value k-point, away from Γ, VASP relaxed 73 defect structures with PBEsol, and then, with r²SCAN, each defect's best at each charge that it held. A relaxation stops, often at its first step in the second functional, once it is predicted to gain under 4 meV more in the first or 8 meV in the second, and that gain is counted. One that runs out of steps may have up to 50 meV left. The size correction (after Kumagai and Oba) uses a static permittivity of 19.9.", "A limit is the Fermi level at which the first of these native defects costs nothing, and says nothing of whether a dopant dissolves or is shallow.", "The remaining notes are on the crystal's structure and ground state.", "In an intermetallic compound, boride, carbide or silicide of a transition metal, the gap in r²SCAN can be too wide as well as too narrow.", "With spin–orbit coupling a gap in r²SCAN is usually too narrow, so it needn't be nearer the real one than the gap without."], "values": {"host_band_gap_eV": 0.31, "p_type_limit_above_valence_band_eV": -1.09, "n_type_limit_below_conduction_band_eV": -0.61, "growth_for_these_limits": "the best for each doping"}, "structure": {"cell": {"a": 6.464}, "sites": [["Sc", "4a", 0, 0, 0], ["Au", "4c", 0.25, 0.25, 0.25], ["Sn", "4b", 0.5, 0.5, 0.5]], "relaxed_in": "r²SCAN", "starting_structure": "a measured one from the Crystallography Open Database"}, "ground_state": {"method": "r²SCAN", "program": "our DFT code", "energy_above_hull_meV_per_atom": 0, "magnetic_order": "none"}, "notes_on_the_results": {"notes": ["Aligned by the mean electrostatic potential, HSE06's valence-band top lies 0.01 eV below r²SCAN's, and its conduction-band bottom 0.07 eV above r²SCAN's, whose gap is 0.23 eV with the supercell's settings. These values leave out spin–orbit coupling, which narrows the ground state's gap by 0.14 eV. The chemical potentials are bounded by the crystal's competing phases, calculated in our DFT code with r²SCAN at 0 K. Any lower form of its own formula is ignored.", "p-type limit: −1.09 eV, counted from the valence-band top into the gap, and so inside the band. Only with the Fermi level there would Au on Sn (2+, spin 1/2) and Sn on Au (3+) cost nothing. This is in the growth that favours p-type doping most, with chemical potentials, counted from the elements at 0 K, of −2.29 eV for Sc, −0.16 eV for Au and −0.10 eV for Sn, in equilibrium with solid AuSn from the Materials Project.", "In that growth, with the Fermi level at the valence-band top, the formation energies, in the order in which the donors would pin it, are 2.19 eV for Au on Sn (2+, spin 1/2), 3.28 eV for Sn on Au (3+), 3.63 eV for interstitial Sc (3+), 1.35 eV for interstitial Au (+), 1.48 eV for Sn on Sc (+), 3.34 eV for interstitial Sn (2+), 1.78 eV for Au on Sn (+), 4.00 eV for the Sn vacancy (2+), 6.53 eV for Sc on Au (2+), 3.74 eV for the Sn vacancy (+, spin 1/2) and 6.13 eV for Sc on Au (+, spin 1/2). Where a defect costs more at a greater charge, by these energies it never takes that charge with the Fermi level in the gap. Au on Sn (2+, spin 1/2) has 4 Au at 2.86 Å and 6 Sc at 3.15 to 3.19 Å, where Sn had 4 Au at 2.80 Å and 6 Sc at 3.23 Å.", "n-type limit: −0.61 eV, counted from the conduction-band bottom into the gap, and so inside the band. Only with the Fermi level there would the Sc vacancy (3−) and Au on Sn (3−) cost nothing. This is in the growth that favours n-type doping most, with chemical potentials, counted from the elements at 0 K, of −1.08 eV for Sc, −1.16 eV for Au and −0.31 eV for Sn, in equilibrium with solid ScSn (structure by analogy). The limit depends on how stable solid ScSn really is, for which only a predicted structure was used.", "In that growth, with the Fermi level at the conduction-band bottom, the formation energies, in the order in which the acceptors would pin it, are 1.82 eV for the Sc vacancy (3−), 1.82 eV for Au on Sn (3−), 0.69 eV for the Au vacancy (−), 1.88 eV for Au on Sn (2−, spin 1/2), 3.90 eV for the Sn vacancy (4−), 3.50 eV for the Sn vacancy (3−, spin 1/2), 3.35 eV for Au on Sc (2−), 3.43 eV for the Sn vacancy (2−, spin 1), 1.74 eV for Sc on Sn (−), 2.05 eV for Au on Sn (−, spin 1), 2.29 eV for Sn on Sc (−), 3.25 eV for the Sn vacancy (−, spin 3/2) and 3.60 eV for Au on Sc (−, spin 1/2). Where a defect costs more at a greater charge, by these energies it never takes that charge with the Fermi level in the gap. Around the Sc vacancy (3−), its 4 nearest Au (at first 2.80 Å away) move about 0.05 Å outwards, and its 6 nearest Sn (at first 3.23 Å away) move about 0.1 Å inwards.", "The Sn vacancy (4+), the Sn vacancy (3+), interstitial Sn (4+), interstitial Sn (3+), interstitial Au (3+), interstitial Au (2+), Sn on Sc (3+), Sn on Sc (2+), Sc on Sn (+), Au on Sn (3+) and the Sc vacancy (2−) are left out, since each doesn't hold that charge here, and takes electrons from the valence band or from distant atoms. Sn on Au (+), interstitial Sn (2−), interstitial Sn (−), Sn on Sc (3−), Sn on Sc (2−), Sn on Au (−), Sc on Sn (3−) and Sc on Sn (2−) are left out, since each doesn't hold that charge here, and gives electrons to the conduction band or to distant atoms. Whether a defect holds a charge was tested only in PBEsol or r²SCAN, so a state that is left out might be held with the Fermi level between r²SCAN's band edge and HSE06's. The n-type limit lies beyond r²SCAN's own band edge, so such a state could pin the Fermi level sooner. A hole or an electron in a wide orbital that is made of a band's own states is taken to move with that band's edge from r²SCAN to HSE06. The formation energies above include that change, which is 0.01 eV for Sn on Sc (+), 0.01 eV for Sc on Au (2+), 0.03 eV for Au on Sn (+), 0.04 eV for Au on Sn (2+, spin 1/2), 0.29 eV for the Sn vacancy (4−), 0.22 eV for the Sn vacancy (2−, spin 1), 0.14 eV for the Sn vacancy (3−, spin 1/2) and 0.01 eV for Au on Sc (−, spin 1/2). Far inside a band, a charge state that wasn't calculated can form first. So may one that the defect doesn't hold at the band's edge. Such a limit can therefore be too hopeful, by up to about 1 eV."]}, "run_times": {"this_property": ["Our DFT code, r²SCAN single point (3 atoms, 5×5×5 k-mesh): 7 s on 4 vCPUs (AMD EPYC).", "Our DFT code, HSE06 single point with band energies (3 atoms, 6×6×6 k-mesh, bands at 1 k-point): 11 s on 16 vCPUs (AMD EPYC).", "Our DFT code, r²SCAN single point with band energies (3 atoms, 7×7×7 k-mesh, bands at 4 k-points): 8 s on 4 vCPUs (AMD EPYC).", "Our DFT code, r²SCAN DFPT Γ-point phonons, permittivity and Born charges with their ground state (3 atoms, 7×7×7 k-mesh, further k-points of its own for the field's response): 19 s on 4 vCPUs (AMD EPYC).", "pydefect, finite-size charge corrections, 102 runs: 2 to 3 s each on 4 vCPUs, summing to 3.8 min.", "Its runs, timed or not, include those on the perfect crystal, and any on an element, but not those behind its hull of competing phases."]}}